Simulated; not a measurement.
{"formula": "CsLiTlSb", "space_group": "R3m", "property": "relaxed structure and formation energy", "method": {"name": "r²SCAN+rVV10", "program": "dft"}, "notes": ["A learned potential took the relaxation's first steps, and DFT finished it. No distortion of lower symmetry was looked for, except any that an order of spins or orbitals brings, so the crystal may be unstable against one.", "The values with spin–orbit coupling rest on a further run, with no atom moved. All the others leave it out.", "The hull is built from a list of measured and predicted phases of these elements, in the same method. Most of those were relaxed by a learned potential and then loosely by DFT, which in a few left the potential's cell as it was.", "Without spin–orbit coupling, which lowers free atoms of Tl, Pb, Bi and Po, the cohesive energy is too high.", "The formation energy is relative to bcc Cs, bcc Li, hcp Tl and rhombohedral Sb.", "Our list of phases has no other structure of this formula, so none was compared.", "Without spin–orbit coupling, a narrow gap in r²SCAN+rVV10 of a compound of Sb, Te, Hg or Tl can be too wide as well as too narrow.", "With spin–orbit coupling a gap in r²SCAN+rVV10 is usually too narrow, so it needn't be nearer the real one than the gap without."], "structure": {"cell": {"a": 4.787, "c": 21.315}, "sites": [["Cs", "3a", 0, 0, 0], ["Li", "3a", 0, 0, 0.1969], ["Tl", "3a", 0, 0, 0.79], ["Sb", "3a", 0, 0, 0.5346]], "relaxed_in": "r²SCAN+rVV10", "before_relaxation": {"source": "a calculated one from the Alexandria database", "space_group": "R3m", "cell": {"a": 4.851, "c": 21.886}, "sites": [["Cs", "3a", 0, 0, 0], ["Li", "3a", 0, 0, 0.1988], ["Tl", "3a", 0, 0, 0.7944], ["Sb", "3a", 0, 0, 0.5388]]}}, "values": {"formation_energy_eV_per_atom": -0.501, "energy_above_hull_meV_per_atom": 15, "cohesive_energy_eV_per_atom": 2.39, "band_gap_eV": 0.72, "gap_is_direct": false, "least_direct_gap_eV": 1.05, "density_g_per_cm3": 5.49, "volume_Å3_per_atom": 35.25, "magnetic_order": "none", "formation_energy_with_spin_orbit_eV_per_atom": -0.501, "band_gap_with_spin_orbit_eV": 0.45, "least_direct_gap_with_spin_orbit_eV": 0.74, "dimensions_of_bonding": 3, "is_polar": true, "nearest_neighbours_Å": {"Li–Sb": 2.77, "Li–Tl": 3.18, "Cs–Tl": 3.81}, "neighbours": {"Cs": "3 Tl at 3.81 Å, 3 Sb at 3.94 Å and 3 Li at 4.01 Å", "Li": "3 Sb at 2.77 Å, 3 Tl at 3.18 Å and 3 Cs at 4.01 Å", "Tl": "3 Li at 3.18 Å, 3 Sb at 3.22 Å and 3 Cs at 3.81 Å", "Sb": "3 Li at 2.77 Å, 3 Tl at 3.22 Å and 3 Cs at 3.94 Å"}, "lowest_mixture_of_other_formulas": [{"formula": "Cs3Tl3Sb2", "space_group": "Cmcm", "share_of_atoms": 0.667, "formation_energy_eV_per_atom": -0.409, "structure_is_from": "OQMD"}, {"formula": "Li3Sb", "space_group": "P6_3/mmc", "share_of_atoms": 0.333, "formation_energy_eV_per_atom": -0.729, "structure_is_from": "the Materials Project"}], "energy_above_that_mixture_meV_per_atom": 15}, "notes_on_the_results": {"notes": ["No moments survive from a start with parallel spins.", "The band gap is indirect, from a point near k = (0.04, 0.07, 1.5) to a point near k = (0, 0.27, 0.4). The least direct gap lies at a point near k = (0, 0.04, 1.49). Here k is in the reciprocal axes of the conventional cell."], "on_the_method": {"known_error": "On compounds with a large volume per atom in our tests, it missed measured formation enthalpies by 0.06 eV per atom and volumes by 1.7% on average. Its competing phases and elements may have used any of our builds. Put on one zero, their energies agreed within 0.13 meV per atom in nine of ten, but about one magnetic run in fifty ended in another state."}}, "run_times": {"relaxation_and_ground_state": ["The learned potential PET-MAD, first guess at the structure, which DFT may not use (4 atoms): 10 s on 4 vCPUs (AMD EPYC).", "r²SCAN+rVV10 single point, 2 runs (4 atoms, 108 k-points): 5 s and 10 s (spin-polarised) on 4 vCPUs (Intel Xeon).", "r²SCAN+rVV10 relaxation, 2 runs (4 atoms): 14 s (256 k-points, 4 steps) and 23 s (196 k-points, 6 steps) on 4 vCPUs (Intel Xeon).", "r²SCAN+rVV10 single point with band energies, 5 runs (4 atoms, 196 k-points): from 6 s (bands at 15 k-points) to 15 s (bands at 25 k-points) on 4 vCPUs (Intel Xeon), summing to 49 s.", "r²SCAN+rVV10+SOC single point with band energies (4 atoms, 108 k-points, bands at 11 k-points): 16 s on 4 vCPUs (Intel Xeon).", "r²SCAN+rVV10+SOC single point with band energies (4 atoms, 108 k-points, with a search for the band edges over many further k-points): 7 s on 16 vCPUs (Intel Xeon).", "Together these used 10 vCPU-minutes."]}}